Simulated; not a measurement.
{"formula": "SrCu2As2", "space_group": "I4/mmm", "property": "orbital make-up of the electronic states", "method": {"name": "r²SCAN, with Löwdin's projections of the states", "program": "our DFT code", "known_error": "In our tests on 61 crystals, our DFT code and VASP agreed within 0.05 eV on a centre and 1 point on a share nine times in ten, but another choice of orbitals often changes a share by 10 to 60% of itself, and typically moves a centre by 0.1 eV, or by 0.3 for an early metal's d and 0.7 for a metal's p."}, "notes": ["Our DFT code projects the states on free atoms' orbitals, made orthogonal by Löwdin's method, and our own script averages over energy, so counts and shares are approximate.", "A shell's centre is the mean energy of the middle 80% of its filled states, over all its element's atoms, and its marks are the means around their 10% and 90% points. Its count includes its share of the bonds, so a formally empty shell has one too.", "Energies are from the Fermi level, and states are counted down to −12 eV, or −17 for As 4s and As 4p. A shell may have gaps between its marks, so its centre is a mean and needn't be a level. Weight in a distant band can pull a mark far out, and the centre too.", "Densities of states are of both spins, and are converged to about 5%, except beside narrow peaks and in dips. Those at the Fermi level are averaged over about 0.1 eV, so beside a steep edge they take in its tail.", "The rest of the states lies in shells that aren't named, such as most elements' outer s, or in no orbital, as between the atoms. Most metals' empty p shells aren't projected on, so their neighbours' counts and shares take in part of that weight.", "The empty d shell of Sr is projected on for the shares, and not for the counts.", "The d shell of Sr is wide enough to take in part of the neighbours' states, so its weight at the Fermi level can be too high.", "The remaining notes are on the crystal's structure and ground state.", "A real form can lie above another if it is made at high pressure or temperature. DFT can also misrank two forms, as r²SCAN puts rutile above anatase, and hcp Co above bcc."], "caution": "The crystal's structure or ground state is in some doubt; see the notes after the results.", "values": {"filled_shells": {"Cu 3d": {"electrons_per_atom": 9.7, "centre_eV": -3.3, "lower_mark_eV": -4.4, "upper_mark_eV": -2.0}, "As 4s": {"electrons_per_atom": 1.7, "centre_eV": -11.48, "lower_mark_eV": -12.6, "upper_mark_eV": -5.9}, "As 4p": {"electrons_per_atom": 4.2, "centre_eV": -3.63, "lower_mark_eV": -5.9, "upper_mark_eV": -0.8}}, "states_at_the_fermi_level_per_eV_per_atom": 0.33, "mean_states_per_eV_per_atom_in_ranges_from_the_fermi_level": {"−1.5 to 0 eV": 0.39, "−0.3 to 0 eV": 0.33, "0 to 0.3 eV": 0.35, "0 to 1.5 eV": 0.26}, "shares_at_the_fermi_level_percent": {"As 4p": 59, "Cu 3d": 17, "Sr 4d": 12, "As 4s": 5, "the rest": 7}, "states_at_the_fermi_level_per_eV_per_atom_of_its_element": {"Sr 4d": 0.2, "Cu 3d": 0.14, "As 4s": 0.039, "As 4p": 0.48}}, "structure": {"cell": {"a": 4.193, "c": 10.779}, "sites": [["Sr", "2a", 0, 0, 0], ["Cu", "4d", 0, 0.5, 0.25], ["As", "4e", 0, 0, 0.3704]], "relaxed_in": "r²SCAN", "starting_structure": "a calculated one from the Materials Project"}, "ground_state": {"method": "r²SCAN", "program": "our DFT code", "energy_above_hull_meV_per_atom": 11, "magnetic_order": "none"}, "notes_on_the_results": {"notes": ["Within 1.5 eV of the Fermi level the density of states, per eV and atom and averaged over about 0.1 eV, is highest (0.62) at the lower end of that range. Within 1.5 eV of the Fermi level it is lowest (0.15) at +1.45 eV.", "The remaining notes are on the crystal's structure and ground state.", "The crystal lies 11 meV per atom above another structure of this formula, one built by analogy with a form of SrCu₂Sb₂, in space group P4/nmm."]}, "run_times": {"this_property": ["Our DFT code, r²SCAN single point with density of states, 2 runs (5 atoms, 9×9×9 k-mesh, 17×17×17 k-mesh for the density of states): 45 to 47 s each on 4 vCPUs (AMD EPYC).", "Of these, the runs added for the analysis of the shells used 3.0 vCPU-minutes.", "Of these, the runs added for the analysis of the Fermi level used 3.1 vCPU-minutes."]}}